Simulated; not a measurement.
{"formula": "Mo2Rh2Pt", "space_group": "C2/c", "property": "Bader charges", "method": {"name": "r²SCAN, with Bader's analysis of the density", "program": "our DFT code", "known_error": "In our tests on over 100 crystals, our DFT code's and VASP's mean charges of an element differed by 0.01 e in the median, and by about 0.3 e at most, in perchlorates, where our DFT code's match a calculation with all the electrons."}, "notes": ["A Bader charge is not an oxidation state: in a salt it's usually smaller, and in an alloy it also counts how the atoms share the space.", "Our own script averages the atoms' charges, and gives any maximum of the density on a bond between two like atoms of a non-metal or metalloid to those atoms.", "Electrons between the atoms, as in an electride, count as an atom's unless the density has a maximum there.", "The values leave out spin–orbit coupling."], "structure": {"cell": {"a": 9.242, "b": 4.792, "c": 7.107, "beta": 111.52}, "sites": [["Mo", "8f", 0.106, 0.1595, 0.4653], ["Rh", "8f", 0.1958, 0.327, 0.1495], ["Pt", "4e", 0, 0.6658, 0.25]], "relaxed_in": "r²SCAN", "starting_structure": "a calculated one from the Alexandria database"}, "values": {"mean_charges_e": {"Mo": 0.83, "Rh": -0.42, "Pt": -0.8}, "mean_basin_volumes_Å3": {"Mo": 13.1, "Rh": 14.9, "Pt": 17.2}}, "ground_state": {"method": "r²SCAN", "program": "our DFT code", "energy_above_hull_meV_per_atom": 80, "magnetic_order": "none"}, "run_times": {"this_property": ["Our DFT code, r²SCAN single point with Bader charges (10 atoms, 756 k-points): 19 s on 16 vCPUs (Intel Xeon)."]}}